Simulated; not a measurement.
{"formula": "MgNi4Cu", "space_group": "F-43m", "property": "electric field gradients and quadrupole couplings", "method": {"name": "r²SCAN", "program": "our DFT code", "known_error": "In our tests on 74 crystals, none a known magnet or with a U, 83 quadrupole couplings lay typically 10% from the measured ones, but small ones can be far off, and in four salts with nearly degenerate d orbitals Fe's Mössbauer splittings were mostly 1.6 to 3 times too large."}, "notes": ["The gradients are for atoms at rest. Vzz is the tensor's principal value of largest size. A coupling is the size of eQVzz/h, for the isotope's tabulated quadrupole moment Q (Stone, IAEA, INDC(NDS)-0833, 2021).", "The gradient at Ni is less sure than the known error says. In our repeats of gradients over 0.3 × 10²¹ V/m² that passed our other checks, our DFT code's and VASP's sizes differed by over a quarter at 17 of 48 sites of Ni and 12 of 44 of Ir, against 4% of all others.", "The gradients are those of the magnetic state, whose order, uneven filling of the orbitals or slight distortion can give a site a gradient or an asymmetry that the structure's symmetry forbids. Where it makes a site's atoms differ, the largest is given. An NQR line leaves out the hyperfine field of that order, which would split it."], "caution": "The crystal's structure or ground state is in some doubt; see the notes after the results.", "values": {"sites": {"Mg": {"Vzz_1e21_V_per_m2": 0.0}, "Ni": {"Vzz_1e21_V_per_m2": 0.24, "asymmetry": 0.0, "Vzz_axis": "along ⟨111⟩", "isotope": "61Ni", "quadrupole_coupling_size_MHz": 0.938, "highest_NQR_line_MHz": 0.469}, "Cu": {"Vzz_1e21_V_per_m2": 0.0}}}, "structure": {"cell": {"a": 6.607}, "sites": [["Mg", "4a", 0, 0, 0], ["Ni", "16e", 0.6247, 0.6247, 0.6247], ["Cu", "4c", 0.25, 0.25, 0.25]], "relaxed_in": "r²SCAN", "starting_structure": "a calculated one from the Alexandria database"}, "ground_state": {"method": "r²SCAN", "program": "our DFT code", "energy_above_hull_meV_per_atom": 87, "magnetic_order": "ferromagnetic", "kind_of_order_is_decided_in_this_method": false}, "notes_on_the_results": {"notes": ["Among the atoms of Ni, Vzz lies along 4 different directions.", "By Löwdin's projections, Ni's d orbitals hold 8.93 electrons, and dxy + dx²−y² − (dxz + dyz)/2 − dz² is +0.19, with z along the axis of Vzz. These counts move charge from anions to cations, so they compare only between sites with like neighbours, and to about 0.03 electron. A positive imbalance makes Vzz more positive, but uneven p orbitals, which aren't counted, often outweigh it.", "The remaining notes are on the crystal's structure and ground state.", "The magnetic order is undecided, since the lowest states are too close to rank with confidence. DFT often gives a metal weak moments that the real one lacks, so this one's may not be real."]}, "run_times": {"this_property": ["Our DFT code, r²SCAN single point with electric field gradients (6 atoms, 5,488 k-points, spin-polarised): 45 s on 16 vCPUs (AMD EPYC).", "Our DFT code, r²SCAN single point with electric field gradients (6 atoms, 14×14×14 k-mesh, spin-polarised): 92 s on 4 vCPUs (AMD EPYC).", "Our DFT code, r²SCAN single point (6 atoms, 11×11×11 k-mesh, spin-polarised): 53 s on 4 vCPUs (AMD EPYC).", "Together these used 22 vCPU-minutes."]}}